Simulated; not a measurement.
{"formula": "MnIBr2", "space_group": "Cm", "property": "plasma frequency and Fermi velocity", "method": {"name": "r²SCAN+U+rVV10 (U = 1.7 eV on Mn)", "program": "The DFT code and BoltzTraP2 26.3.1", "known_error": "In our tests on 28 metals, its plasma frequencies missed the measured ones by 13% in the median and were mostly too high, most of all in the magnets Fe and FeSn, at 1.7 and 2.6 times the measured."}, "notes": ["BoltzTraP2 interpolated the bands from 666 irreducible k-points. The sums over the Fermi surface are at 300 K, without spin–orbit coupling. The plasma frequency is Drude's, unscreened. All electrons are taken to have one mean free path λ, which isn't calculated. Correlations that make electrons heavier are left out.", "These figures depend on the U, and this method can leave a real Mott insulator metallic.", "These are the figures of the magnetic order that is given, and can change much with that order.", "The remaining notes are on the crystal's structure and ground state.", "r²SCAN+U+rVV10 can choose the wrong magnetic order, or give one to a crystal that really has none."], "caution": "The crystal's structure or ground state is in some doubt; see the notes after the results.", "values": {"plasma_frequency_eV": 1.34, "rms_fermi_velocity_1e5_m_per_s": 1.9, "resistivity_times_mean_free_path_1e-16_ohm_m2": 57.7, "lowest_plasma_frequency_eV": 0.66, "highest_plasma_frequency_eV": 1.64, "resistivity_times_mean_free_path_along_best_axis_1e-16_ohm_m2": 39.7, "resistivity_times_mean_free_path_along_worst_axis_1e-16_ohm_m2": 181, "spin_polarisation_of_current_percent": 100}, "structure": {"cell": {"a": 6.594, "b": 11.429, "c": 6.408, "beta": 94.43}, "sites": [["Mn", "4b", 0, 0.1613, 0], ["I", "4b", 0.149, 0.3314, 0.7284], ["Br", "2a", 0.1368, 0, 0.7589], ["Br", "2a", 0.8551, 0, 0.2251], ["Br", "4b", 0.3332, 0.1749, 0.2213]], "relaxed_in": "r²SCAN+U+rVV10 (U = 1.7 eV on Mn)", "starting_structure": "a calculated one from the Alexandria database"}, "ground_state": {"method": "r²SCAN+U+rVV10", "program": "dft", "energy_above_hull_meV_per_atom": 184, "magnetic_order": "ferromagnetic"}, "notes_on_the_results": {"notes": ["The plasma frequency is 1.64 eV at 3° from [101], 1.50 along b and 0.66 along [10−1], with a root mean square of 1.34.", "The resistivity times λ is 39.7 × 10⁻¹⁶ Ω m² at 5° from [101], 47.0 along b and 181 at 3° from [10−1], with a harmonic mean of 57.7.", "The mean plasma frequency is 1.34 eV for the majority spin and 0.00 eV for the minority spin, which add in squares. In these sums the two spins have 0.57 and 0.00 states per eV and atom. With one relaxation time, the current's spin polarisation is 100%, in favour of the majority spin.", "The remaining notes are on the crystal's structure and ground state.", "The crystal comes out as a metal with its U, which suits insulators: a U favours moments, and an order of charges or orbitals that would open a gap can be missed."]}, "run_times": {"this_property": ["r²SCAN+U+rVV10 single point with band energies, 5 runs (8 atoms, 448 k-points, spin-polarised): from 48 s (bands at 666 k-points) to 1.8 min (bands at 320 k-points) on 16 vCPUs, summing to 6.0 min.", "BoltzTraP2, band interpolation and Boltzmann transport, 3 runs (8 atoms, 9 bands): from 3 s (103 irreducible k-points) to 5 s (666 irreducible k-points) on 4 vCPUs (AMD EPYC), summing to 12 s.", "Together these used 96 vCPU-minutes."]}}